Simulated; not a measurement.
{"formula": "Rb3La3PaSe8", "space_group": "R-3m", "property": "magnetic ordering temperature, exchange couplings and magnons", "method": {"name": "r²SCAN+rVV10 fit to collinear orders' energies, with a classical Monte Carlo", "program": "The DFT code and UppASD 6.0.2", "known_error": "Our tests had too few crystals with such spins to give its error."}, "notes": ["These values belong to the calculated collinear order, which may well not be the real one, and another order would have others.", "The couplings are from the energies of collinear orders, with the relaxed crystal held. 6 runs were made, in cells of up to 30 atoms. The k-meshes have 18 to 25 points.", "The Curie–Weiss temperature is much rougher than an ordering temperature, and can have the wrong sign where couplings compete.", "With the same couplings, quantum spins S would have mean-field and Curie–Weiss temperatures (S + 1)/S times as large as these classical ones.", "The remaining notes are on the crystal's structure and ground state.", "Few compounds of Pa have been made, so a missing competing phase is likelier than usual.", "A partly filled 5f shell has several states in r²SCAN, and a calculation can end in one that is up to 0.1 eV per atom above the lowest, with another gap and another ranking of the magnetic orders.", "r²SCAN puts the filled 5f levels of protactinium too high and the empty ones too low, so the real gap may be much wider than r²SCAN's.", "With spin–orbit coupling a gap in r²SCAN+rVV10 is usually too narrow, so it needn't be nearer the real one than the gap without.", "r²SCAN+rVV10 can choose the wrong magnetic order, or give one to a crystal that really has none."], "caution": "Some of these results are doubtful; see the notes after them.", "values": {"neel_temperature_K": null}, "structure": {"cell": {"a": 8.769, "c": 23.9}, "sites": [["Rb", "9d", 0.5, 0, 0.5], ["La", "9e", 0.5, 0, 0], ["Pa", "3a", 0, 0, 0], ["Se", "6c", 0, 0, 0.2653], ["Se", "18h", 0.1596, 0.8404, 0.0655]], "relaxed_in": "r²SCAN+rVV10", "starting_structure": "a calculated one from the Alexandria database"}, "ground_state": {"method": "r²SCAN+rVV10", "program": "dft", "energy_above_hull_meV_per_atom": 22, "magnetic_order": "antiferromagnetic", "kind_of_order_is_decided_in_this_method": false}, "notes_on_the_results": {"notes": ["Because of the f moments of Pa, none of the figures below is given as a value.", "They are fitted to E = −Σ J e·e over pairs of unit vectors, so a positive J favours parallel spins. There are 2 couplings, out to 9.4 Å, which take in those of longer bonds. The fit misses the energies by 0.00 meV per spin, where those energies span 0.33 meV per spin. The spins are Pa 1.0 μB, by the orders' net moments. Spin–orbit coupling is left out, and the functional describes the f moments of Pa badly, so what follows may be far from the truth.", "The chief couplings in meV, each with the first atom's number of such neighbours and how their spins lie: Pa–Pa −0.08 (6 at 8.77 Å, 67% opposed), 0.00 (6 at 9.44 Å, 67% opposed).", "All of one atom's couplings add up to: Pa +0.17 meV. In such a sum each counts as positive where it favours this order. In the model, parallel spins lie 0.33 meV per spin above this order, with the structure held.", "Cooled in UppASD, the model ends in a spiral or canted state, 0.03 meV per spin below this order. That gain is 29.3% of the cooled state's energy. In that state the Pa–Pa pairs at 8.77 Å that are parallel in this order have a mean cosine of −0.50, and the Pa–Pa pairs at 8.77 Å that are opposed in this order have a mean cosine of −0.50.", "In a classical Monte Carlo (UppASD) the cooled state orders at 0.29 K, against 0.91 K in mean field. That state isn't the collinear order that was calculated. In one direction its order has next to no stiffness, since its layers or chains are hardly coupled or since couplings cancel, and a lone layer or chain of such spins never quite orders. So the Monte Carlo's figure is only an estimate: the temperature at which the order spreads across the finite sample that was simulated, or across one of its layers. Whether and where the real crystal orders would depend on its anisotropy and on quantum fluctuations, which are left out. The Curie–Weiss temperature is −1.9 K for these classical spins.", "The remaining notes are on the crystal's structure and ground state.", "The ground state's moments on protactinium are the spins alone, without the orbital moments that spin–orbit coupling brings. The real moments on protactinium, and their order, may be quite different, or they may vanish.", "The magnetic order is undecided, since the lowest states are too close to rank with confidence. The spins lie 8.8 Å or more apart and hardly couple, so they would be paramagnetic at all but the lowest temperatures.", "The ground state's band edges weren't searched for again with spin–orbit coupling, so its gap with that may be too wide."]}, "run_times": {"this_property": ["r²SCAN+rVV10 single point, 6 runs (30 atoms, spin-polarised): from 19 s (25 k-points) to 45 s (24 k-points) on 16 vCPUs (Intel Xeon), summing to 3.0 min.", "UppASD, classical Heisenberg Monte Carlo temperature scan with the model's ground state (2 spins and 12 couplings per cell, supercells of some thousands of spins): 2.2 min on 16 vCPUs (AMD EPYC).", "Together these used 83 vCPU-minutes."]}}